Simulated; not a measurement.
{"material": "amorphous SiO₂/largely crystalline HfO₂ with an oxide layer of B", "family": "dipole layers between amorphous silica and largely crystalline hafnia", "design": {"dopant": "B", "codopant": null, "share": 50}, "added_cations_1e14_per_cm2": {"B": 7.26}, "method": "Learned potentials made this structure. NEP89 quenched the two films, and PET-MAD relaxed them, and then, with every mass set to 25 u, melted the middle of the stack at 5000 K, held it at 3200 K for 4.5 ps, cooled it to 1400 K in 9 ps and then to 100 K, and relaxed it. r²SCAN at 500 eV (PAW, Γ point, dipole correction) then relaxed it for up to 12 steps, towards 0.12 eV/Å. Atoms tagged 0 stayed where the potentials put them, and those tagged 2 moved as one body. A threshold shift is the vacuum step of a blank, which is the same stack with a layer of HfO₂, less this stack's.", "check_against_measurements": "This method missed its check: for six elements, differences between mean shifts were 0.32 V off, where 0.25 was allowed and predicting no change gives 0.44. That supports a large change's direction, and not its size. The other quantities are unchecked. No measured shift was compared for B.", "limits": "There is no silicon channel, gate metal or fixed charge, and the layer was put at the interface by hand. The potentials have no explicit long-range electrostatics. PET-MAD's energies favour large dipoles more than r²SCAN's do, so it probably exaggerates differences between layers. The slab's free faces can set its gap.", "note": "This is one small glass. Its step scatters by about 0.8 V from glass to glass, so only the mean of many is a prediction. A state's shares are as the DFT code divides it among the atoms, and another division would give other shares.", "caution": "Some of these results are doubtful; see the notes after them.", "zero_of_the_shifts": "The blank only adds HfO₂ to HfO₂, which should shift nothing, yet its vacuum step lies 0.26 ± 0.05 V from that of the stack with no layer, for an unknown cause. So the zero of these shifts is unsure by about that much, and those from the blank were mostly more negative than the measured ones. This layer's mean shift is negative from the blank and positive from the stack with no layer, so the calculation doesn't show which way it moves a threshold.", "threshold_shift_of_all_cells_V": {"mean": -0.07, "standard_error": 0.08, "cells": 127, "mean_from_the_stack_with_no_layer": 0.189}, "r2SCAN": {"vacuum_step_hafnia_less_silica_eV": -1.382, "slab_gap_eV": 3.915, "highest_filled_state_shares": {"O": 0.93, "Si": 0.07, "Hf": 0.0, "B": 0.0}, "lowest_empty_state_shares": {"O": 0.42, "Si": 0.0, "Hf": 0.57, "B": 0.01}, "threshold_shift_V": -0.001, "largest_force_left_eV_per_angstrom": 0.116, "dopants": {"B": {"effective_coordination_number": 2.96, "oxygen_bond_angstrom": 1.366, "share_of_its_oxygens_on_Si": 0.22, "share_of_its_oxygens_on_Hf": 0.74}}, "Si_O_Si_bridges": 44, "oxygens_on_one_Si": 7, "O_O_bonds": 0}, "structure_from_the_learned_potentials": {"cell_angstrom": [10.5, 10.5, 29.0], "elements": "O O O O O O O O Si O Si O O O Si O Si O O Si O Si O O Si Si Si O O O Si O O O Si O Si O O O Si O O O O O O O O Si Si Si Si O Si O O O O Si O O Si O Si O Si O O O Si Si Hf O O Hf Hf O O O O Hf O O O O O Hf O Hf O O O O Hf O O Hf O Hf O Hf O O O O O O Hf O O O O Hf Hf Hf O Hf O O Hf O O O Hf O Hf O O O Hf Hf O O Hf O Hf O O O Hf O Hf O B B B B O B B O B O B O O O O O O O O O", "tags": "00101010110110110010100000011110010101010110100010100010111100111010101121212222121221211112112121121212221122221211212211212212212211211112121111111111111111111111", "positions_angstrom": [[5.346, 7.885, 5.7], [6.791, 5.822, 6.101], [6.65, 1.949, 10.237], [0.037, 2.566, 6.916], [0.64, 4.323, 14.858], [3.437, 4.273, 8.335], [8.706, 5.749, 12.423], [1.665, 0.792, 5.948], [3.575, 9.416, 11.317], [5.435, 2.268, 7.741], [1.586, 2.216, 6.71], [7.333, 4.461, 10.12], [2.138, 8.732, 11.607], [2.336, 8.826, 7.447], [6.513, 1.711, 8.655], [1.605, 3.172, 10.144], [7.77, 0.373, 6.549], [4.191, 5.452, 6.077], [6.565, 4.015, 12.342], [1.474, 7.513, 7.923], [5.142, 1.981, 12.78], [8.383, 5.905, 6.37], [7.542, 0.557, 8.145], [5.347, 9.317, 7.897], [9.937, 8.491, 6.16], [5.214, 8.133, 9.011], [2.143, 9.734, 6.085], [0.346, 4.183, 12.209], [10.269, 0.552, 16.143], [3.982, 8.903, 9.819], [9.465, 1.922, 12.988], [5.153, 6.782, 8.096], [8.458, 3.424, 8.236], [2.712, 2.845, 12.472], [2.932, 2.97, 9.15], [3.411, 0.472, 11.513], [5.375, 6.476, 6.499], [6.089, 6.52, 12.696], [8.534, 5.994, 7.995], [3.603, 6.57, 11.368], [9.028, 3.075, 6.738], [9.014, 0.523, 13.661], [9.782, 5.182, 10.045], [8.937, 9.77, 6.25], [0.751, 6.598, 11.757], [9.098, 7.178, 5.624], [3.725, 9.862, 5.644], [1.899, 6.135, 7.143], [8.526, 2.463, 11.779], [8.52, 4.809, 9.106], [5.093, 7.282, 11.686], [2.922, 4.879, 6.904], [5.168, 9.394, 6.268], [10.449, 7.977, 7.615], [9.579, 10.212, 14.957], [0.84, 8.941, 5.381], [6.006, 7.542, 10.318], [0.405, 1.694, 12.258], [10.064, 6.803, 16.51], [1.274, 2.968, 11.727], [6.382, 10.398, 5.835], [2.355, 1.893, 8.097], [2.076, 7.209, 11.052], [4.083, 2.576, 10.254], [7.233, 3.173, 11.14], [8.192, 1.866, 6.041], [3.888, 1.983, 11.766], [2.261, 3.598, 6.112], [1.762, 7.169, 9.467], [8.988, 4.465, 5.886], [10.11, 5.468, 11.611], [7.198, 5.376, 12.945], [3.927, 2.417, 23.194], [8.951, 1.032, 18.63], [2.638, 4.17, 23.564], [7.912, 9.763, 19.41], [1.262, 4.169, 22.094], [0.14, 9.42, 21.797], [7.92, 5.913, 21.603], [7.914, 9.414, 21.602], [9.511, 3.836, 19.283], [3.924, 9.417, 23.194], [6.841, 0.802, 20.004], [5.393, 5.918, 21.796], [5.078, 7.668, 23.615], [4.056, 7.61, 19.434], [2.666, 9.418, 21.611], [3.516, 0.13, 16.221], [6.74, 6.019, 18.477], [0.39, 0.51, 18.048], [0.927, 2.603, 18.588], [7.884, 7.666, 23.555], [4.283, 9.443, 17.638], [3.779, 4.106, 19.604], [1.261, 7.67, 22.095], [4.583, 7.287, 16.02], [2.633, 0.668, 23.565], [2.933, 9.435, 19.458], [1.457, 7.557, 19.975], [3.93, 5.917, 23.192], [4.002, 0.523, 19.82], [6.513, 4.169, 22.089], [7.03, 7.841, 19.869], [10.324, 7.67, 23.619], [5.08, 4.168, 23.616], [2.636, 7.67, 23.567], [1.432, 0.464, 19.917], [4.551, 2.374, 17.867], [9.172, 9.417, 23.186], [2.67, 5.921, 21.61], [0.142, 2.42, 21.798], [5.388, 9.42, 21.799], [6.997, 9.248, 17.624], [9.174, 2.419, 23.187], [5.352, 7.752, 17.809], [0.284, 7.622, 18.307], [5.076, 0.669, 23.618], [3.022, 2.105, 19.257], [7.883, 0.67, 23.551], [10.323, 0.669, 23.615], [8.318, 5.768, 16.893], [6.056, 2.984, 14.728], [7.886, 4.171, 23.564], [1.224, 4.466, 19.951], [6.506, 0.67, 22.086], [7.916, 2.427, 21.603], [1.372, 5.898, 15.721], [0.145, 5.921, 21.802], [10.327, 4.167, 23.617], [3.281, 5.27, 15.608], [1.259, 0.669, 22.093], [9.174, 5.917, 23.189], [1.534, 9.163, 17.852], [8.261, 9.471, 15.574], [6.508, 7.669, 22.085], [2.363, 1.084, 17.463], [2.816, 5.896, 19.462], [4.305, 5.763, 17.701], [1.734, 7.45, 14.629], [2.668, 2.416, 21.612], [5.349, 4.057, 18.282], [5.39, 2.42, 21.798], [8.103, 2.501, 19.64], [6.599, 3.77, 19.787], [7.613, 6.752, 19.247], [9.926, 3.783, 15.126], [7.578, 8.736, 16.444], [4.044, 6.089, 16.317], [0.11, 9.104, 14.404], [1.413, 8.77, 14.659], [0.36, 3.648, 19.241], [9.282, 4.161, 16.276], [6.622, 4.059, 15.264], [4.633, 1.13, 14.952], [5.252, 2.025, 14.164], [7.274, 5.086, 14.567], [6.632, 4.308, 16.617], [2.35, 9.707, 14.993], [1.692, 6.137, 17.777], [8.914, 6.621, 18.82], [9.728, 9.258, 18.803], [4.711, 8.75, 12.292], [9.321, 2.95, 14.235], [7.268, 7.414, 16.286]]}, "structure_after_r2SCAN": {"cell_angstrom": [10.5, 10.5, 29.0], "elements": "O O O O O O O O Si O Si O O O Si O Si O O Si O Si O O Si Si Si O O O Si O O O Si O Si O O O Si O O O O O O O O Si Si Si Si O Si O O O O Si O O Si O Si O Si O O O Si Si Hf O O Hf Hf O O O O Hf O O O O O Hf O Hf O O O O Hf O O Hf O Hf O Hf O O O O O O Hf O O O O Hf Hf Hf O Hf O O Hf O O O Hf O Hf O O O Hf Hf O O Hf O Hf O O O Hf O Hf O B B B B O B B O B O B O O O O O O O O O", "tags": "00101010110110110010100000011110010101010110100010100010111100111010101121212222121221211112112121121212221122221211212211212212212211211112121111111111111111111111", "positions_angstrom": [[5.346, 7.885, 5.7], [6.791, 5.822, 6.101], [6.622, 1.966, 10.2], [0.037, 2.566, 6.916], [0.759, 4.0, 14.934], [3.437, 4.273, 8.335], [8.681, 5.724, 12.398], [1.665, 0.792, 5.948], [3.555, 9.415, 11.303], [5.4, 2.218, 7.707], [1.586, 2.216, 6.71], [7.298, 4.499, 10.087], [2.117, 8.736, 11.591], [2.336, 8.826, 7.447], [6.474, 1.682, 8.631], [1.622, 3.231, 10.138], [7.77, 0.373, 6.549], [4.191, 5.452, 6.077], [6.507, 4.011, 12.289], [1.474, 7.513, 7.923], [5.159, 1.914, 12.712], [8.383, 5.905, 6.37], [7.542, 0.557, 8.145], [5.347, 9.317, 7.897], [9.937, 8.491, 6.16], [5.214, 8.133, 9.011], [2.143, 9.734, 6.085], [0.401, 4.236, 12.242], [10.294, 0.463, 15.91], [3.976, 8.904, 9.809], [9.465, 1.892, 12.866], [5.153, 6.782, 8.096], [8.458, 3.424, 8.236], [2.726, 2.844, 12.469], [2.932, 2.97, 9.15], [3.366, 0.47, 11.48], [5.375, 6.476, 6.499], [6.071, 6.515, 12.694], [8.534, 5.994, 7.995], [3.578, 6.575, 11.377], [9.028, 3.075, 6.738], [9.04, 0.454, 13.454], [9.784, 5.127, 10.05], [8.937, 9.77, 6.25], [0.69, 6.644, 11.711], [9.098, 7.178, 5.624], [3.725, 9.862, 5.644], [1.899, 6.135, 7.143], [8.525, 2.515, 11.702], [8.52, 4.809, 9.106], [5.072, 7.285, 11.69], [2.922, 4.879, 6.904], [5.168, 9.394, 6.268], [10.449, 7.977, 7.615], [9.58, 10.116, 14.739], [0.84, 8.941, 5.381], [5.992, 7.551, 10.327], [0.41, 1.721, 12.142], [10.11, 6.634, 16.31], [1.297, 3.01, 11.714], [6.382, 10.398, 5.835], [2.355, 1.893, 8.097], [2.052, 7.212, 11.047], [4.08, 2.568, 10.242], [7.204, 3.196, 11.087], [8.192, 1.866, 6.041], [3.877, 1.966, 11.743], [2.261, 3.598, 6.112], [1.765, 7.171, 9.46], [8.988, 4.465, 5.886], [10.099, 5.469, 11.604], [7.168, 5.352, 12.906], [3.949, 2.37, 22.976], [9.01, 0.973, 18.486], [2.66, 4.123, 23.346], [7.964, 9.718, 19.197], [1.283, 4.121, 21.876], [0.161, 9.372, 21.579], [7.941, 5.865, 21.385], [7.936, 9.366, 21.385], [9.53, 3.772, 19.108], [3.946, 9.37, 22.976], [6.867, 0.747, 19.782], [5.414, 5.87, 21.578], [5.1, 7.62, 23.397], [4.09, 7.567, 19.258], [2.687, 9.37, 21.393], [3.455, -0.036, 16.0], [6.797, 5.95, 18.303], [0.413, 0.461, 17.817], [0.946, 2.552, 18.37], [7.905, 7.618, 23.337], [4.296, 9.374, 17.446], [3.795, 4.086, 19.452], [1.283, 7.622, 21.878], [4.66, 7.256, 15.826], [2.655, 0.62, 23.348], [2.95, 9.386, 19.244], [1.466, 7.514, 19.747], [3.951, 5.87, 22.974], [4.009, 0.475, 19.614], [6.534, 4.121, 21.871], [7.06, 7.797, 19.656], [10.346, 7.622, 23.401], [5.102, 4.12, 23.398], [2.657, 7.623, 23.349], [1.449, 0.405, 19.689], [4.567, 2.362, 17.714], [9.194, 9.37, 22.969], [2.691, 5.874, 21.392], [0.164, 2.372, 21.58], [5.41, 9.372, 21.581], [7.017, 9.206, 17.425], [9.196, 2.371, 22.969], [5.392, 7.711, 17.644], [0.316, 7.556, 18.062], [5.097, 0.621, 23.4], [3.04, 2.059, 19.05], [7.904, 0.622, 23.334], [10.344, 0.621, 23.398], [8.342, 5.673, 16.728], [6.195, 2.786, 14.642], [7.907, 4.123, 23.346], [1.244, 4.421, 19.728], [6.527, 0.622, 21.868], [7.938, 2.379, 21.386], [1.433, 5.726, 15.556], [0.166, 5.873, 21.585], [10.348, 4.119, 23.4], [3.376, 5.219, 15.402], [1.281, 0.621, 21.876], [9.196, 5.869, 22.972], [1.576, 9.1, 17.605], [8.244, 9.431, 15.366], [6.53, 7.622, 21.868], [2.396, 1.013, 17.242], [2.845, 5.858, 19.266], [4.355, 5.74, 17.508], [1.675, 7.28, 14.418], [2.689, 2.368, 21.394], [5.354, 4.03, 18.143], [5.411, 2.372, 21.58], [8.095, 2.455, 19.423], [6.616, 3.741, 19.631], [7.662, 6.701, 19.064], [9.976, 3.591, 15.103], [7.604, 8.679, 16.254], [4.115, 6.059, 16.113], [0.065, 8.958, 14.204], [1.373, 8.608, 14.428], [0.378, 3.592, 19.032], [9.276, 4.013, 16.203], [6.683, 3.897, 15.182], [4.662, 0.997, 14.852], [5.314, 1.891, 14.089], [7.275, 4.986, 14.511], [6.671, 4.155, 16.526], [2.324, 9.545, 14.731], [1.762, 6.085, 17.556], [8.965, 6.587, 18.638], [9.755, 9.2, 18.519], [4.689, 8.758, 12.283], [9.33, 2.862, 14.149], [7.344, 7.347, 16.123]]}, "notes_on_the_results": {"known_limit": "The melt's height was fixed by an assumed volume for each oxide, mostly near its crystal's, so the added thickness largely repeats that input, and says little about which volumes suit a glass. Also, the blank's own HfO₂ opens about two Si–O–Si bridges a cell, and leaves about four more oxygens on one Si, so a gain in bridges against the blank needn't mean that a layer makes any. "}, "run_times": ["melt and quench of 2 cells with the learned potential PET-MAD, 64 runs (164 atoms): 2,351 to 4,803 s each on 4 vCPUs (AMD EPYC, Intel Xeon).", "r²SCAN relaxation, 128 runs (164 atoms): 96 to 655 s each on 16 vCPUs (AMD EPYC, Intel Xeon).", "HSE06 single point, 4 runs (164 atoms): 414 to 902 s each on 16 vCPUs (AMD EPYC, Intel Xeon)."]}